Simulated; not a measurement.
{"formula": "Sr3As4S9", "space_group": "Pna2_1", "property": "electric field gradients and quadrupole couplings", "method": {"name": "r²SCAN", "program": "dft", "known_error": "In our tests on 74 crystals, 83 quadrupole couplings of various elements lay typically 10% from the measured ones, and within 25% four times in five, though small ones can be far off."}, "notes": ["The gradients are for atoms at rest. Vzz is the tensor's principal value of largest size. A coupling is the size of eQVzz/h, for the isotope's tabulated quadrupole moment Q (Stone, IAEA, INDC(NDS)-0833, 2021). A site's number counts its element's sites in the structure's order.", "The remaining notes are on the crystal's structure and ground state.", "The gap in r²SCAN is typically 20 to 30% too narrow, by our tests."], "caution": "Some of these results are doubtful; see the notes after them.", "values": {"sites": {"Sr1": {"Vzz_1e21_V_per_m2": 3.73, "asymmetry": 0.39, "isotope": "87Sr", "quadrupole_coupling_size_MHz": 27.5, "highest_NQR_line_MHz": 4.52}, "Sr2": {"Vzz_1e21_V_per_m2": 5.54, "asymmetry": 0.7, "isotope": "87Sr", "quadrupole_coupling_size_MHz": 40.8, "highest_NQR_line_MHz": 6.53}, "Sr3": {"Vzz_1e21_V_per_m2": -2.36, "asymmetry": 0.64, "isotope": "87Sr", "quadrupole_coupling_size_MHz": 17.4, "highest_NQR_line_MHz": 2.8}, "As1": {"Vzz_1e21_V_per_m2": -15.4, "asymmetry": 0.4, "Vzz_axis": "at 48° to its shortest bond (to S)", "isotope": "75As", "quadrupole_coupling_size_MHz": 116, "highest_NQR_line_MHz": 59.4}, "As2": {"Vzz_1e21_V_per_m2": -18.1, "asymmetry": 0.79, "Vzz_axis": "at 48° to its shortest bond (to S)", "isotope": "75As", "quadrupole_coupling_size_MHz": 136, "highest_NQR_line_MHz": 74.9}, "As3": {"Vzz_1e21_V_per_m2": -21.9, "asymmetry": 0.71, "Vzz_axis": "at 30° to its shortest bond (to S)", "isotope": "75As", "quadrupole_coupling_size_MHz": 164, "highest_NQR_line_MHz": 88.9}, "As4": {"Vzz_1e21_V_per_m2": -15.7, "asymmetry": 0.15, "Vzz_axis": "at 48° to its shortest bond (to S)", "isotope": "75As", "quadrupole_coupling_size_MHz": 118, "highest_NQR_line_MHz": 59.4}, "S1": {"Vzz_1e21_V_per_m2": 15.9, "asymmetry": 0.03, "isotope": "33S", "quadrupole_coupling_size_MHz": 26.7, "highest_NQR_line_MHz": 13.4}, "S2": {"Vzz_1e21_V_per_m2": 14.9, "asymmetry": 0.04, "isotope": "33S", "quadrupole_coupling_size_MHz": 25.0, "highest_NQR_line_MHz": 12.5}, "S3": {"Vzz_1e21_V_per_m2": -15.5, "asymmetry": 0.82, "isotope": "33S", "quadrupole_coupling_size_MHz": 26.0, "highest_NQR_line_MHz": 14.4}, "S4": {"Vzz_1e21_V_per_m2": 15.8, "asymmetry": 0.34, "isotope": "33S", "quadrupole_coupling_size_MHz": 26.5, "highest_NQR_line_MHz": 13.5}, "S5": {"Vzz_1e21_V_per_m2": -18.0, "asymmetry": 0.44, "isotope": "33S", "quadrupole_coupling_size_MHz": 30.1, "highest_NQR_line_MHz": 15.6}, "S6": {"Vzz_1e21_V_per_m2": -15.6, "asymmetry": 0.42, "isotope": "33S", "quadrupole_coupling_size_MHz": 26.3, "highest_NQR_line_MHz": 13.5}, "S7": {"Vzz_1e21_V_per_m2": 15.8, "asymmetry": 0.04, "isotope": "33S", "quadrupole_coupling_size_MHz": 26.5, "highest_NQR_line_MHz": 13.2}, "S8": {"Vzz_1e21_V_per_m2": 15.2, "asymmetry": 0.48, "isotope": "33S", "quadrupole_coupling_size_MHz": 25.5, "highest_NQR_line_MHz": 13.2}, "S9": {"Vzz_1e21_V_per_m2": 14.4, "asymmetry": 0.08, "isotope": "33S", "quadrupole_coupling_size_MHz": 24.2, "highest_NQR_line_MHz": 12.1}}}, "structure": {"cell": {"a": 15.735, "b": 24.022, "c": 4.174}, "sites": [["Sr", "4a", 0.0562, 0.2302, 0], ["Sr", "4a", 0.1275, 0.0479, 0.0187], ["Sr", "4a", 0.1729, 0.6748, 0.5047], ["As", "4a", 0.0334, 0.3812, 0.4273], ["As", "4a", 0.0917, 0.8939, 0.9057], ["As", "4a", 0.1528, 0.5215, 0.9249], ["As", "4a", 0.2387, 0.3227, 0.4261], ["S", "4a", 0.0431, 0.1363, 0.4814], ["S", "4a", 0.0391, 0.7014, -0.0018], ["S", "4a", 0.0504, 0.5757, 0.5653], ["S", "4a", 0.0656, 0.9606, 0.5505], ["S", "4a", 0.1346, 0.3474, 0.0601], ["S", "4a", 0.1466, 0.8172, 0.5839], ["S", "4a", 0.2064, 0.2316, 0.4857], ["S", "4a", 0.2166, 0.4738, 0.5551], ["S", "4a", 0.2461, 0.5942, 0.0016]], "relaxed_in": "r²SCAN", "starting_structure": "a guess, made by putting other elements into another crystal's structure, and relaxing or resizing it with learned potentials"}, "ground_state": {"method": "r²SCAN", "program": "dft", "energy_above_hull_meV_per_atom": 5, "magnetic_order": "none"}, "notes_on_the_results": {"notes": ["By Löwdin's projections, As2's p orbital along the axis of Vzz holds 1.05 electrons, and the two across it 0.81 each on average; As3's p orbital along the axis of Vzz holds 1.03 electrons, and the two across it 0.81 each on average; As4's p orbital along the axis of Vzz holds 1.06 electrons, and the two across it 0.81 each on average. These counts move charge from anions to cations, so they compare only between sites with like neighbours, and to about 0.03 electron. In our tests such counts followed large changes of a gradient, but not always those of about 10%.", "Where the asymmetry is near 1, Vzz's sign and axis say little."]}, "run_times": {"this_property": ["r²SCAN single point with electric field gradients (64 atoms, 28 k-points): 85 s on 16 vCPUs (Intel Xeon).", "r²SCAN single point (64 atoms, 28 k-points): 3.2 min on 16 vCPUs (Intel Xeon).", "Together these used 74 vCPU-minutes."]}}